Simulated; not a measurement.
{"formula": "CsNaZn2Br6", "space_group": "C2/c", "property": "orbital make-up of the electronic states", "method": {"name": "r²SCAN+rVV10, with Löwdin's projections of the states", "program": "our DFT code", "known_error": "In our tests on 61 crystals, our DFT code and VASP agreed within 0.05 eV on a centre and 1 point on a share nine times in ten, but another choice of orbitals often changes a share by 10 to 60% of itself, and typically moves a centre by 0.1 eV, or by 0.3 for an early metal's d and 0.7 for a metal's p."}, "notes": ["Our DFT code projects the states on free atoms' orbitals, made orthogonal by Löwdin's method, and our own script averages over energy, so counts and shares are approximate.", "A shell's centre is the mean energy of the middle 80% of its filled states, over all its element's atoms, and its marks are the means around their 10% and 90% points. Its count includes its share of the bonds, so a formally empty shell has one too.", "In our tests against measurement (in arXiv:1505.05245 and arXiv:2007.11150), r²SCAN put the d states of Zn and Cd 1.6 to 3.2 eV too high.", "Energies are from the valence-band top, and states are counted down to −17 eV. A shell may have gaps between its marks, so its centre is a mean and needn't be a level. Weight in a distant band can pull a mark far out, and the centre too.", "The shares of the highest filled and the lowest empty state are means over any states that are degenerate with them. Those within 0.3 eV can differ, since a flatter band nearby can outweigh that state.", "The empty d shell of Cs isn't projected on, so the other atoms' shares take in part of that weight.", "These states are calculated without spin–orbit coupling, which would split Br 4p and Cs 5p.", "The remaining notes are on the crystal's structure and ground state.", "The gap of a halide in r²SCAN+rVV10 is typically 25 to 35% too narrow, by our tests."], "caution": "Some of these results are doubtful; see the notes after them.", "structure": {"cell": {"a": 14.099, "b": 15.663, "c": 6.7, "beta": 99.6}, "sites": [["Cs", "4e", 0, 0.1292, 0.25], ["Na", "4e", 0, 0.5877, 0.25], ["Zn", "8f", 0.2063, 0.4199, 0.159], ["Br", "8f", 0.12, 0.3015, 0.0102], ["Br", "8f", 0.1271, 0.0773, 0.7737], ["Br", "8f", 0.1363, 0.4491, 0.4753]], "relaxed_in": "r²SCAN+rVV10", "starting_structure": "a calculated one from the Alexandria database"}, "values": {"filled_shells": {"Cs 5p": {"electrons_per_atom": 6.0, "centre_eV": -6.53, "lower_mark_eV": -6.6, "upper_mark_eV": -6.5}, "Zn 3d": {"electrons_per_atom": 10.0, "centre_eV": -5.48, "lower_mark_eV": -5.6, "upper_mark_eV": -4.9}, "Br 4p": {"electrons_per_atom": 5.7, "centre_eV": -1.3, "lower_mark_eV": -3.4, "upper_mark_eV": -0.3}}, "shares_within_0.3_eV_of_the_valence_band_top_percent": {"Br 4p": 96, "Zn 3d": 2, "the rest": 1}, "shares_within_0.3_eV_of_the_conduction_band_bottom_percent": {"Br 4p": 16, "the rest": 84}, "shares_of_the_highest_filled_state_percent": {"Br 4p": 96, "Zn 3d": 3, "the rest": 1}, "shares_of_the_lowest_empty_state_percent": {"Br 4p": 12, "the rest": 88}}, "ground_state": {"method": "r²SCAN+rVV10", "program": "our DFT code", "energy_above_hull_meV_per_atom": 57, "magnetic_order": "none"}, "notes_on_the_results": {"notes": ["The highest energy at which Cs 5p holds most of the states is −6.49 eV, and the next band begins 0.80 eV above that.", "The rest of the states lies in shells that aren't named, such as most elements' outer s, or in no orbital, as between the atoms. At the conduction-band bottom it is so large that the named shells are a poor description. Most metals' empty p shells aren't projected on, so their neighbours' counts and shares take in part of that weight."]}, "run_times": {"this_property": ["Our DFT code, r²SCAN+rVV10 single point with density of states (20 atoms, 36 k-points, 324-point k-mesh for the density of states): 78 s on 16 vCPUs (Intel Xeon)."]}}